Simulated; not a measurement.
{"formula": "RbSn2(AsO4)3", "space_group": "R-3c", "property": "refractive index and optical absorption", "method": {"name": "r²SCAN by independent particles, moved to HSE06's gap, without excitons, local fields, phonons or spin–orbit coupling", "program": "dft", "known_error": "In our tests on 54 crystals with direct gaps over 1.2 eV, it missed the refractive index measured below the gap by 3% on average, while Abbe numbers were about a quarter too high, and absorption near the edge was often only half the measured."}, "notes": ["The remaining notes are on the crystal's structure and ground state.", "The gap in r²SCAN is typically 20 to 30% too narrow, by our tests."], "caution": "The crystal's structure or ground state is in some doubt; see the notes after the results.", "values": {"refractive_index_at_long_wavelengths": 1.69, "electronic_permittivity": 2.85, "refractive_index_at_589_nm": 1.71, "refractive_index_at_589_nm_by_polarisation": {"across c": 1.7, "along c": 1.72}, "birefringence_at_long_wavelengths": 0.02, "birefringence_at_589_nm": 0.021, "abbe_number": 44, "onset_of_direct_absorption_at_1_per_μm_eV": 5.15, "onset_above_band_gap_eV": 0.94, "onset_of_direct_absorption_at_10_per_μm_eV": 5.79, "direct_absorption_at_589_nm_per_μm": 0, "efficiency_of_an_ideal_solar_cell_0.5_μm_thick_by_direct_absorption_percent": 0.0}, "structure": {"cell": {"a": 8.787, "c": 24.876}, "sites": [["Rb", "6b", 0, 0, 0], ["Sn", "12c", 0, 0, 0.1512], ["As", "18e", 0.2797, 0, 0.25], ["O", "36f", 0.0344, 0.1929, 0.9012], ["O", "36f", 0.0754, 0.2183, 0.1968]], "relaxed_in": "r²SCAN", "starting_structure": "a calculated one from the Materials Cloud three-dimensional crystals database, as copied in the data set Massive Atomic Diversity"}, "ground_state": {"method": "r²SCAN", "program": "dft", "energy_above_hull_meV_per_atom": 11, "magnetic_order": "none"}, "notes_on_the_results": {"notes": ["Every transition is moved up by 1.17 eV, which makes the least direct gap 4.22 eV, as in HSE06. That is also its band gap.", "The transition across r²SCAN's least direct gap, at Γ, is forbidden or nearly so: its Kane energy 2|p|²/m is under 0.01 eV. The first transition at that point whose mean Kane energy is 1 eV or more lies 0.99 eV higher.", "Direct absorption that is under 1 per μm, but can still matter in a thick piece, begins at the least direct gap of 4.22 eV.", "The polarisations' onsets lie close together: their spread, from where one reaches 1 per μm to where all do, is 0.05 eV.", "Up to 11 eV, the mean ε₂, smoothed by 0.1 eV, has peaks of 1.9 at 6.9 eV and 1.7 at 8.6 eV.", "The onsets share the error of HSE06's gap. In our tests on crystals other than halides to which it gave 4 to 6 eV, HSE06 missed 14 measured band gaps by 0.4 eV on average, nearly always too narrow, and 28 edges of absorption by as much, either way.", "The remaining notes are on the crystal's structure and ground state.", "The crystal lies 11 meV per atom above another structure of this formula, one built by analogy with a form of RbSn₂P₃O₁₂, in space group R-3."]}, "run_times": {"this_property": ["HSE06 single point with band energies (36 atoms, 16 k-points, bands at 2 k-points): 30 s on 16 vCPUs (AMD EPYC).", "r²SCAN single point with independent-particle optics (36 atoms, 50 k-points, 269 bands, k·p interpolation between the k-points): 4.0 min on 4 vCPUs (AMD EPYC).", "r²SCAN single point with independent-particle optics (36 atoms, 50 k-points, 1 k-point for the optics, 59 empty bands): 16 s on 16 vCPUs (AMD EPYC).", "Together these used 28 vCPU-minutes."]}}